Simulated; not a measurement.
{"formula": "Rb3UCl6", "space_group": "P2_1/c", "property": "refractive index and optical absorption", "method": {"name": "r²SCAN+U by independent particles, moved to HSE06's gap, without excitons, local fields, phonons or spin–orbit coupling", "program": "dft", "known_error": "We have no test on magnets, and in our tests on 54 other crystals with direct gaps over 1.2 eV, it missed the refractive index measured below the gap by 3% on average."}, "notes": ["In a magnet one shift for all transitions is crude, and those within an ion's own shell, which colour many such crystals, are missing. With uranium, spin–orbit coupling could lower the edge by anything from almost nothing to about 1.2 eV, and no value from this spectrum is corrected for that. If p, d or f levels of uranium form a band edge, spin–orbit coupling mixes them, which can brighten a weak or forbidden transition, though not one that parity forbids, and can shrink the spread between polarisations. r²SCAN+U misplaces the f levels of uranium, so the transitions from or to them are unreliable.", "Spin–orbit coupling, which is left out, splits a partly filled f shell, and may change the gap and this spectrum markedly.", "The onsets share the error of HSE06's gap. We have no test on such magnets, and in our tests on four magnetic dioxides of actinides HSE06 missed the measured gap by 0.3 eV on average.", "The remaining notes are on the crystal's structure and ground state.", "The ground state's moments on uranium are the spins alone, without the orbital moments that spin–orbit coupling brings. The real moments on uranium, and their order, may be quite different, or they may vanish.", "In our tests on UO₂, CeO₂ and CeF₃, the gap in r²SCAN+U was about 1 to 3 eV too narrow (against the measured gaps in Chen and Kaltsoyannis, J. Phys. Chem. C 126, 11426, 2022; Lukens et al., Chemical Science, 2023; and Itoh et al., Journal of Luminescence, 2009).", "With spin–orbit coupling a gap in r²SCAN+U is usually too narrow, so it needn't be nearer the real one than the gap without.", "r²SCAN+U can choose the wrong magnetic order, or give one to a crystal that really has none."], "caution": "The crystal's structure or ground state is in some doubt; see the notes after the results.", "values": {"refractive_index_at_long_wavelengths": 1.63, "electronic_permittivity": 2.64, "refractive_index_at_589_nm": 1.66, "birefringence_at_long_wavelengths": 0.007, "birefringence_at_589_nm": 0.008, "abbe_number": 20, "onset_of_direct_absorption_at_1_per_μm_eV": 3.3, "onset_above_band_gap_eV": 0.32, "onset_of_direct_absorption_at_10_per_μm_eV": 3.35, "direct_absorption_at_589_nm_per_μm": 0, "efficiency_of_an_ideal_solar_cell_0.5_μm_thick_by_direct_absorption_percent": 1.9}, "structure": {"cell": {"a": 7.773, "b": 8.338, "c": 13.265, "beta": 123.41}, "sites": [["Rb", "2a", 0, 0, 0], ["Rb", "4e", 0.2119, 0.0733, 0.7409], ["U", "2d", 0.5, 0, 0.5], ["Cl", "4e", 0.1585, 0.1769, 0.4472], ["Cl", "4e", 0.2529, 0.7264, 0.4206], ["Cl", "4e", 0.4017, 0.0632, 0.2689]], "relaxed_in": "r²SCAN+U (U = 1 eV on uranium)", "starting_structure": "a calculated one from the Alexandria database"}, "ground_state": {"method": "r²SCAN+U", "program": "dft", "energy_above_hull_meV_per_atom": 20, "magnetic_order": "ferromagnetic", "kind_of_order_is_decided_in_this_method": false}, "notes_on_the_results": {"notes": ["Every transition is moved up by 0.47 eV, which makes the least direct gap 2.98 eV, as in HSE06. That is also its band gap.", "The transition across r²SCAN+U's least direct gap, at Γ, is forbidden or nearly so: its Kane energy 2|p|²/m is under 0.01 eV. No transition at that point up to 3.0 eV higher has a mean Kane energy of 1 eV.", "Direct absorption that is under 1 per μm, but can still matter in a thick piece, begins at the least direct gap of 2.98 eV.", "Some polarisation reaches 1 per μm at 3.20 eV, and at 3.31 eV all of them do, a spread of 0.11 eV. The first polarisation lies at 19° from a and the last along b, 90° apart. In between, the strongest absorption falls back to 0.46 per μm, at 3.26 eV.", "Up to 10 eV, the mean ε₂, smoothed by 0.1 eV, has peaks of 1.3 at 3.4 eV, 2.9 at 7.8 eV and 3.4 at 9.5 eV.", "Sunlight (AM1.5G) offers 2.0 mA/cm² above the band gap of 2.98 eV, of which a film 500 nm thick on a mirror, with no reflection at its front, absorbs 0.8. With only the radiative loss of a perfect absorber with that gap, a film's efficiency would be 1.9%.", "The remaining notes are on the crystal's structure and ground state.", "The magnetic order is undecided, since the lowest states are too close to rank with confidence. The spins lie 7.8 Å or more apart and hardly couple, so they would be paramagnetic at all but the lowest temperatures."]}, "run_times": {"this_property": ["HSE06 single point with band energies, 2 runs (20 atoms, 12 k-points, bands at 7 k-points, spin-polarised): 7.5 to 12 min each on 32 vCPUs (Intel Xeon).", "PBEsol+U single point, 2 runs (20 atoms, 4 k-points, spin-polarised): 44 s to 6.5 min each on 4 vCPUs (Intel Xeon).", "PBEsol+U search for the lowest filling of the orbitals (20 atoms, 4 k-points, spin-polarised, light settings): 7.2 min on 4 vCPUs (Intel Xeon).", "r²SCAN+U single point with independent-particle optics, 2 runs (20 atoms, 60 k-points, spin-polarised): 2.9 min (1 k-point for the optics, 73 empty bands) and 33 min (146 empty bands, k·p interpolation between the k-points) on 16 vCPUs (Intel Xeon).", "Together these used 21 vCPU-hours."]}}